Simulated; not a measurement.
{"material": "amorphous La₅₇Y₄₃ oxynitride with 30% N", "family": "amorphous high-κ oxides", "design": {"base": "La", "second": "Y", "second_percent": 43, "third": null, "third_percent": 0, "fourth": null, "fourth_percent": 0, "nitrogen": 30}, "nominal_atomic_percent": {"La": 24.74, "N": 16.98, "O": 39.62, "Y": 18.66}, "method": "One cell of this glass, which learned potentials quenched from the melt and DFT then relaxed. One cell's values scatter about the glass's. Springs kept the hot anions from pairing. So fast a quench leaves more disorder than a real glass has, and the composition may really crystallise or unmix. VASP then calculated the cells in r²SCAN+rVV10 at one k-point, without spin. A cell counts as relaxed if no force is over 0.15 eV/Å. A learned potential proposes how the ions follow a strain or a field, and directions in which it slides are pinned. That can leave one cell's modulus a fifth too high. The moduli are Voigt's averages, an upper bound. Neighbours are counted within 1.32 times the cation's usual distance to its three nearest anions, and their means are over the cations. The mean bond length averages each kind of bond's median. The formation energy is from the elements' crystals and molecules, whose runs had their own cutoff and k-meshes, with no correction. The electrons' responses are plain r²SCAN's. The spectrum is of independent electrons on a finer mesh, with the empty bands raised by HSE06's shift. Tauc's line is fitted where α is 30,000 to 200,000 per cm, and no gap is given where it ends well below the cells' lowest transitions. The index is at 633 nm, from ε∞ in a finite field, with that spectrum's dispersion.", "check_against_measurements": {"summary": "Against measurements on dense films and bulk glasses of oxides and oxynitrides, this method's mean error, and its root-mean-square error in a change, were: density 1% low and 5% (45 cases); Young's modulus 18% low and 21% (29 cases); index 1% high and 3% (34 cases); dielectric constant κ 3% low and 37% (76 cases); Tauc gap 13% low and 23% (31 cases, and 1 with no value). Over amorphous materials of all sorts, they were 1% high and 2% for 50 bond lengths, and 1% high and 13% for 53 coordination numbers. No formation energy or thermal conductivity was compared.", "properties": {"density": {"bar": "met", "least_change_taken_as_resolved": "12%"}, "Young's modulus": {"bar": "missed, with an error in a change of 21% (23% among films), against a bar of 11% and 64% for predicting no change", "least_change_taken_as_resolved": "26%"}, "refractive index": {"bar": "missed, with an error in a change of 4.1% among films, against a bar of 3.5% and 19% for predicting no change", "least_change_taken_as_resolved": "7%"}, "dielectric constant κ": {"bar": "missed, with an error in a change of 37% (45% among films), against a bar of 15% and 90% for predicting no change", "least_change_taken_as_resolved": "57%"}, "Tauc gap": {"bar": "missed, with an error in a change of 23%, against a bar of 9% and 39% for predicting no change", "least_change_taken_as_resolved": "26%"}, "mean bond length": {"bar": "missed, with an error in a change of 2.7% among films, against a bar of 2% and 22% for predicting no change", "least_change_taken_as_resolved": "4%"}, "mean coordination number": {"bar": "missed, with an error in a change of 13% (15% among films), against a bar of 10% and 69% for predicting no change", "least_change_taken_as_resolved": "17%"}}}, "known_limit": "In the comparison with measurements, five of nine films with much La or Zr had a calculated κ of 1.6 to 1.8 times the measured one, though two of LaLuO₃ had a third too little. So a rise in κ that comes from adding either may not be real.", "atoms_in_the_cell": {"La": 24, "N": 17, "O": 39, "Y": 19}, "density_g_per_cm3": 5.555, "youngs_modulus_gpa": 70.828, "mean_coordination": 5.512, "mean_bond_length_angstrom": 2.395, "formation_energy_ev_per_atom": -2.933, "static_dielectric_constant": 21.599, "refractive_index": 2.275, "tauc_gap_ev": 3.058, "bulk_modulus_gpa": 71.407, "shear_modulus_gpa": 26.534, "electronic_dielectric_constant": 4.839, "hse06_gap_between_levels_at_gamma_ev": 2.756, "failures": [], "structure_from_the_learned_potential": {"cubic_cell_side_angstrom": 12.041, "positions_angstrom": {"La": [[2.898, 0.563, 5.128], [0.37, 10.39, 7.533], [0.194, 2.671, 6.855], [11.257, 4.227, 9.92], [5.889, 5.29, 1.359], [4.99, 9.912, 2.35], [11.908, 0.908, 11.121], [8.772, 2.935, 0.541], [4.563, 2.424, 11.472], [10.967, 0.148, 4.176], [8.441, 11.739, 1.499], [3.537, 4.115, 7.164], [4.596, 7.434, 5.029], [3.047, 3.768, 3.16], [0.184, 10.017, 1.535], [5.874, 1.37, 3.054], [9.348, 8.204, 8.041], [8.691, 8.35, 1.408], [2.385, 6.744, 1.689], [11.846, 2.695, 2.271], [6.499, 9.071, 10.904], [7.216, 10.267, 5.349], [11.653, 7.694, 10.72], [8.257, 4.091, 7.675]], "N": [[0.399, 7.667, 0.945], [8.851, 8.489, 5.797], [9.358, 0.606, 11.324], [9.249, 8.435, 11.066], [8.192, 4.835, 5.466], [9.808, 7.03, 3.188], [3.463, 6.152, 8.214], [2.242, 11.226, 8.664], [4.697, 5.409, 3.832], [10.174, 10.62, 8.335], [0.863, 5.049, 2.778], [9.965, 10.152, 2.412], [0.813, 5.855, 9.693], [0.353, 10.341, 4.198], [2.567, 8.818, 6.64], [2.721, 0.747, 11.348], [3.712, 5.209, 0.427]], "O": [[3.425, 3.474, 9.503], [4.948, 11.719, 6.258], [5.625, 8.756, 6.767], [1.711, 1.752, 3.507], [5.826, 3.735, 7.08], [9.443, 5.678, 8.9], [10.28, 5.689, 11.637], [3.998, 11.834, 3.196], [10.185, 2.843, 7.828], [7.049, 7.269, 9.286], [11.701, 0.482, 6.424], [11.743, 8.192, 8.291], [1.207, 4.902, 6.308], [6.751, 11.303, 3.29], [4.349, 2.467, 4.754], [6.915, 7.087, 0.396], [4.353, 9.229, 9.698], [7.524, 10.719, 9.848], [5.142, 1.182, 9.257], [7.258, 4.325, 11.526], [0.163, 10.337, 11.117], [7.763, 1.477, 8.168], [2.537, 1.993, 6.949], [6.402, 8.352, 3.876], [9.522, 1.455, 2.623], [9.135, 11.659, 5.462], [0.352, 0.451, 1.406], [2.901, 10.311, 0.985], [3.38, 8.312, 3.282], [6.882, 9.95, 0.913], [9.933, 4.11, 2.255], [7.147, 1.995, 5.094], [0.576, 2.204, 9.276], [4.026, 2.25, 1.688], [6.613, 1.345, 0.301], [7.039, 3.55, 2.702], [11.108, 3.128, 4.688], [0.133, 7.437, 5.315], [11.262, 2.95, 12.019]], "Y": [[10.556, 8.81, 4.371], [11.027, 5.938, 1.629], [9.737, 10.56, 10.445], [6.116, 4.006, 4.871], [2.536, 10.553, 10.809], [2.589, 0.479, 1.573], [1.327, 6.878, 7.538], [5.111, 7.528, 8.444], [7.228, 0.728, 10.194], [2.681, 1.341, 9.091], [1.714, 8.77, 4.668], [5.916, 1.491, 7.067], [8.29, 6.193, 10.779], [11.804, 5.369, 4.684], [2.869, 5.369, 10.282], [3.969, 10.258, 7.644], [8.936, 3.167, 4.041], [9.61, 0.487, 7.393], [8.074, 6.852, 4.561]]}}, "structure_relaxed_by_dft": {"cubic_cell_side_angstrom": 12.072, "positions_angstrom": {"La": [[2.938, 0.554, 5.157], [0.364, 10.413, 7.599], [0.224, 2.665, 6.863], [11.259, 4.223, 9.944], [5.9, 5.273, 1.338], [5.02, 9.928, 2.352], [11.942, 0.95, 11.189], [8.807, 2.971, 0.589], [4.605, 2.454, 11.518], [11.077, 0.132, 4.152], [8.481, 11.761, 1.519], [3.553, 4.147, 7.205], [4.627, 7.464, 5.034], [3.075, 3.78, 3.209], [0.194, 10.034, 1.501], [5.901, 1.375, 3.063], [9.324, 8.175, 8.018], [8.733, 8.348, 1.375], [2.378, 6.764, 1.681], [11.904, 2.739, 2.306], [6.529, 9.108, 10.925], [7.223, 10.297, 5.354], [11.627, 7.695, 10.722], [8.297, 4.057, 7.66]], "N": [[0.389, 7.676, 0.926], [8.825, 8.469, 5.779], [9.4, 0.656, 11.359], [9.225, 8.473, 11.037], [8.239, 4.874, 5.471], [9.856, 7.054, 3.209], [3.421, 6.176, 8.255], [2.27, 11.271, 8.675], [4.751, 5.414, 3.879], [10.144, 10.66, 8.331], [0.876, 5.087, 2.825], [9.982, 10.143, 2.341], [0.761, 5.852, 9.73], [0.371, 10.341, 4.111], [2.524, 8.876, 6.63], [2.722, 0.759, 11.387], [3.721, 5.223, 0.41]], "O": [[3.426, 3.496, 9.55], [4.992, 11.739, 6.309], [5.607, 8.762, 6.81], [1.739, 1.759, 3.551], [5.855, 3.763, 7.111], [9.448, 5.666, 8.926], [10.218, 5.696, 11.702], [4.017, 11.843, 3.211], [10.22, 2.828, 7.812], [7.051, 7.302, 9.29], [11.761, 0.462, 6.428], [11.737, 8.206, 8.307], [1.159, 4.931, 6.328], [6.773, 11.333, 3.298], [4.413, 2.455, 4.771], [6.903, 7.086, 0.384], [4.357, 9.234, 9.719], [7.523, 10.816, 9.955], [5.186, 1.247, 9.314], [7.264, 4.306, 11.558], [0.168, 10.384, 11.093], [7.792, 1.428, 8.153], [2.592, 2.015, 6.979], [6.407, 8.409, 3.883], [9.568, 1.466, 2.64], [9.252, 11.551, 5.4], [0.369, 0.457, 1.434], [2.92, 10.339, 0.96], [3.384, 8.315, 3.293], [6.92, 9.963, 0.921], [9.969, 4.133, 2.314], [7.226, 1.992, 5.155], [0.584, 2.236, 9.304], [4.041, 2.271, 1.709], [6.634, 1.379, 0.335], [7.079, 3.542, 2.725], [11.15, 3.138, 4.721], [0.07, 7.472, 5.347], [11.343, 3.004, 0.013]], "Y": [[10.53, 8.88, 4.365], [11.06, 5.946, 1.638], [9.739, 10.617, 10.448], [6.166, 4.003, 4.903], [2.546, 10.594, 10.826], [2.606, 0.468, 1.592], [1.291, 6.894, 7.552], [5.1, 7.529, 8.489], [7.297, 0.8, 10.242], [2.686, 1.363, 9.135], [1.676, 8.746, 4.65], [5.914, 1.503, 7.12], [8.265, 6.192, 10.785], [11.763, 5.403, 4.709], [2.829, 5.374, 10.316], [3.976, 10.268, 7.662], [8.983, 3.15, 4.083], [9.639, 0.473, 7.328], [8.075, 6.863, 4.504]]}}, "run_times": ["melt and quench on the learned potential PET-MAD-S 1.6 (with VASP's single points, to correct its pressure), 6 runs (97 to 99 atoms): 7,526 to 13,697 s each on 4 vCPUs (AMD EPYC).", "r²SCAN+rVV10 relaxation in VASP, 5 runs (97 to 99 atoms): 767 to 2,801 s each on 16 vCPUs (AMD EPYC).", "r²SCAN response to a field in VASP, 3 runs (97 to 99 atoms): 4,538 to 4,787 s each on 16 vCPUs (AMD EPYC).", "r²SCAN response to a field in VASP (again, by damped steps, as the Born charges had missed their sum rule) (99 atoms): 3,650 s on 16 vCPUs (Intel Xeon).", "r²SCAN+rVV10 force constants in VASP, 3 runs (97 to 99 atoms): 1,084 to 1,305 s each on 16 vCPUs (AMD EPYC).", "r²SCAN+rVV10 elastic constants in VASP, 5 runs (97 to 99 atoms): 1,630 to 2,642 s each on 16 vCPUs (AMD EPYC, Intel Xeon).", "HSE06 levels in VASP, 3 runs (97 to 99 atoms): 553 to 668 s each on 16 vCPUs (AMD EPYC).", "r²SCAN optical spectrum in VASP, 3 runs (97 to 99 atoms): 1,195 to 1,655 s each on 16 vCPUs (AMD EPYC, Intel Xeon)."]}